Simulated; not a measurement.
{"title": "Infrared bands before and after a step. GeH₃* → GeH* + H₂(g), at two bonded surface atoms (Ge–GeH₃ and Ge–H) on otherwise H-covered Si(110)", "sort": "elimination from an adsorbed fragment", "process": "epitaxy on Si from the vapour, or its doping, pretreatment or contamination", "equation": "GeH₃* → GeH* + H₂(g)", "surface": "H-covered Si(110): unreconstructed. Each dangling bond bears H, except at the reacting site. The site is two bonded surface atoms (Ge and Ge), of which the first bears GeH₃ and the second H. In the equation, * marks a group on the surface.", "series": [{"series": "elimination from an adsorbed fragment, as the reaction changes (crystal: Si; face: (110); cover of the other sites: H; site: two bonded surface atoms; site's atoms: Ge and Ge)", "what_changes": "the reaction", "here": "GeH₃* → GeH* + H₂(g), at two bonded surface atoms (Ge–GeH₃ and Ge–H)"}, {"series": "elimination from an adsorbed fragment, as the face changes (reaction: GeH₃* → GeH* + H₂(g); crystal: Si; cover of the other sites: H; site's atoms: Ge and Ge)", "what_changes": "the face", "here": "(110), at two bonded surface atoms (Ge–GeH₃ and Ge–H)"}, {"series": "elimination from an adsorbed fragment, as the site's atoms change (reaction: GeH₃* → GeH* + H₂(g); crystal: Si; face: (110); cover of the other sites: H; site: two bonded surface atoms)", "what_changes": "the site's atoms", "here": "at two bonded surface atoms (Ge–GeH₃ and Ge–H)"}], "method": {"structures": "The slab has 5 atomic layers, and was built at the bulk's r²SCAN+rVV10 lattice constants. Its lowest layer is held, as is the underside's ending of H. The top's reconstruction and cover were chosen, and weren't tested against others. A learned potential (or in a few steps a rule) proposed the step's product, and r²SCAN+rVV10 in our DFT code relaxed it and the surface before the step. Lower forms may exist. The periodic cell is 11.53 by 10.87 Å at 90°, with about 10 Å of vacuum along z. For this record each method relaxed all but the 24 held atoms again, in that same cell, by our quasi-Newton optimiser on VASP's forces, to 0.015 eV/Å unless a doubt says otherwise.", "dft": "Plane-wave PAW DFT in VASP 6.6.1, with a cutoff of 520 eV, a 2×2 mesh of k-points shifted from Γ by 0.5 and 0.5 of a step, Gaussian smearing of 0.02 eV, a dipole correction, and no spin unless a note says so. A value is r²SCAN+rVV10's unless it names another method.", "vibrations": "Each method's force constants are from central differences of its forces, at ±0.03 Å, or ±0.015 Å for an H on C, N, O, F or another H. Only the atoms whose positions are listed move: the added and the reacting groups, some other groups whose bond to H the step stretches, shortens or turns, and some of the atoms that hold them. The others are held in place, and atoms that a translation of the slab relates share their constants.", "bands": "A band gathers nearby modes with one assignment, and gives their summed intensity and their mean wavenumber, weighted by the intensities of r²SCAN+rVV10's modes. Another method's modes, and those with every moving H replaced by D, are matched by overlap, and left out where that is poor. Modes under 300 cm⁻¹ aren't given, nor the slab's own, nor most that are dark because like groups move out of phase. A band's coupling is the kinetic energy that the held neighbours would have as free masses, as a share of its own. It's stated from 4%, where the band is less sure, and the band is left out from 8%, or from 30% for a ligand's own motion. Some that are given still lie among the slab's own phonons, and would mix with them.", "assignments": "Our code makes the assignments, by each bond's share of the potential energy and the bends' kinetic energies. Shares are rough for bends, and for bonds in a ring or a bridge, so a name with a share under half is unsure too. “On” lists a group's bonded neighbours, and a dash says nothing of a bond's order. Symmetric and antisymmetric compare a bridge's bonds to like atoms, and otherwise the like bonds of the atom that is named first. A force constant is the Cartesian one between the bond's two atoms, along the bond, and not a valence one.", "intensities": "An intensity is the usual double-harmonic one, per mole of cells, for only the named directions of the field. The normal one is from the slope of the whole cell's dipole, so it includes the slab's screening, and is that for a field in the vacuum. That slope is found from the forces in fields of ±0.1 V/Å. The in-plane one sums both directions, from PBEsol's Born charges by perturbation theory, with no dipole correction. These are rough on so few k-points, and what their sum misses zero by is taken off the slab's own heavy atoms. ", "anharmonicity": "“With anharmonicity” is an estimate for stretches of H, which takes each bond as a Morse oscillator whose exponent is from DFT's forces at ±0.06 Å, with one exponent for all of a carbon's H. It's rough for hydrogen-bonded groups."}, "known_errors": ["Against 31 measured bands of groups on semiconductors, r²SCAN+rVV10's wavenumbers (with anharmonicity for stretches of H, and otherwise harmonic) are a median 0.6% off, or 12 cm⁻¹, with 12 too high. 30 are within 6%, and the worst is 7% off. Of 23 differences of 20 cm⁻¹ or more between like bands, 23 have the right sign, and their median error is 30%. That passed our marks, which were a median of 2.5%, nine in ten within 6%, four signs in five, and differences to 50%.", "Intensities weren't checked on surfaces. In 21 measured bands of 8 small gases, r²SCAN+rVV10's are a median 18% off, and lie between 0.7 and 1.6 times the measured ones, which are themselves unsure by 10 to 20%.", "On 10 structures, letting one more shell of atoms move moved the bands above 1200 cm⁻¹ by a median of under 0.1% (at most 0.9%), and moved or split the lower ones by a median 0.7% (at most 7.4%). The former's intensities of over 10 km/mol changed by a median of under 1% (at most 87%).", "On 10 structures, a cutoff of 800 eV with finer grids (or on a metal a finer k-mesh and semicore shells) moved the bands above 1200 cm⁻¹ by a median 0.4% (at most 0.9%), and moved or split the lower ones by a median 0.2% (at most 2.1%). The former's intensities of over 10 km/mol changed by a median 3% (at most 25%).", "Wavenumbers are unscaled, and are for this one structure at rest, with its periodic images moving in phase. Overtones, Fermi resonances, line widths, temperature, other conformers and sites, and coupling to groups that are held are all left out."], "before_the_step": {"moving_atoms": "Ge₃SiH₅", "modes_given": "14 of 27", "bands": [{"assignment": "Ge–H stretch of GeH₃ on Ge", "at": "Ge84", "modes": 1, "harmonic_per_cm": {"r²SCAN+rVV10": 2167, "rev-vdW-DF2": 2088, "PBEsol": 2101}, "with_anharmonicity_per_cm": 2091, "harmonic_with_D_per_cm": 1544, "normal_intensity_km_per_mol": {"r²SCAN+rVV10": 0.0, "rev-vdW-DF2": 0.1, "PBEsol": 0.4}, "in_plane_intensity_km_per_mol": {"PBEsol": 260}, "bond_Å": {"r²SCAN+rVV10": 1.524, "rev-vdW-DF2": 1.537, "PBEsol": 1.533}, "force_constant_eV_per_Å2": 16.1}, {"assignment": "Si–H stretch of SiH on Ge and two Si", "at": "Si4", "modes": 1, "harmonic_per_cm": {"r²SCAN+rVV10": 2149, "rev-vdW-DF2": 2073, "PBEsol": 2084}, "with_anharmonicity_per_cm": 2070, "harmonic_with_D_per_cm": 1546, "bond_Å": {"r²SCAN+rVV10": 1.494, "rev-vdW-DF2": 1.507, "PBEsol": 1.508}, "force_constant_eV_per_Å2": 15.9}, {"assignment": "antisymmetric Ge–H stretch of GeH₃ on Ge", "at": "Ge84", "modes": 1, "harmonic_per_cm": {"r²SCAN+rVV10": 2131, "rev-vdW-DF2": 2053, "PBEsol": 2075}, "with_anharmonicity_per_cm": 2053, "harmonic_with_D_per_cm": 1520, "normal_intensity_km_per_mol": {"r²SCAN+rVV10": 0.5, "rev-vdW-DF2": 0.1, "PBEsol": 0.2}, "in_plane_intensity_km_per_mol": {"PBEsol": 170}, "bond_Å": {"r²SCAN+rVV10": 1.532, "rev-vdW-DF2": 1.544, "PBEsol": 1.539}, "force_constant_eV_per_Å2": 15.6}, {"assignment": "symmetric Ge–H stretch of GeH₃ on Ge", "at": "Ge84", "modes": 1, "harmonic_per_cm": {"r²SCAN+rVV10": 2114, "rev-vdW-DF2": 2031, "PBEsol": 2053}, "with_anharmonicity_per_cm": 2036, "harmonic_with_D_per_cm": 1499, "normal_intensity_km_per_mol": {"r²SCAN+rVV10": 45, "rev-vdW-DF2": 44, "PBEsol": 38}, "in_plane_intensity_km_per_mol": {"PBEsol": 0.3}, "bond_Å": {"r²SCAN+rVV10": 1.532, "rev-vdW-DF2": 1.544, "PBEsol": 1.539}, "force_constant_eV_per_Å2": 15.6}, {"assignment": "Ge–H stretch of GeH on Ge and two Si", "at": "Ge2", "modes": 1, "harmonic_per_cm": {"r²SCAN+rVV10": 2059, "rev-vdW-DF2": 1971, "PBEsol": 2000}, "with_anharmonicity_per_cm": 1978, "harmonic_with_D_per_cm": 1465, "normal_intensity_km_per_mol": {"r²SCAN+rVV10": 10, "rev-vdW-DF2": 9.8, "PBEsol": 8.4}, "in_plane_intensity_km_per_mol": {"PBEsol": 130}, "bond_Å": {"r²SCAN+rVV10": 1.542, "rev-vdW-DF2": 1.556, "PBEsol": 1.549}, "force_constant_eV_per_Å2": 14.8}, {"assignment": "antisymmetric deformation of GeH₃ on Ge", "at": "Ge84", "modes": 2, "harmonic_per_cm": {"r²SCAN+rVV10": 877, "rev-vdW-DF2": 845, "PBEsol": 836}, "range_per_cm": [875, 880], "harmonic_with_D_per_cm": 623}, {"assignment": "umbrella of GeH₃ on Ge", "at": "Ge84", "modes": 1, "harmonic_per_cm": {"r²SCAN+rVV10": 778, "rev-vdW-DF2": 749, "PBEsol": 735}, "harmonic_with_D_per_cm": 558}, {"assignment": "bend of SiH on Ge and two Si", "at": "Si4", "modes": 2, "harmonic_per_cm": {"r²SCAN+rVV10": 630, "rev-vdW-DF2": 606, "PBEsol": 590}, "harmonic_with_D_per_cm": 475, "normal_intensity_km_per_mol": {"r²SCAN+rVV10": 1.1, "rev-vdW-DF2": 1.1, "PBEsol": 0.8}}, {"assignment": "bend of GeH on Ge and two Si", "at": "Ge2", "modes": 2, "harmonic_per_cm": {"r²SCAN+rVV10": 579, "rev-vdW-DF2": 557, "PBEsol": 550}, "harmonic_with_D_per_cm": 416, "normal_intensity_km_per_mol": {"r²SCAN+rVV10": 1.6, "rev-vdW-DF2": 1.5, "PBEsol": 1.1}}, {"assignment": "rock of GeH₃ on Ge", "at": "Ge84", "modes": 2, "harmonic_per_cm": {"r²SCAN+rVV10": 467, "rev-vdW-DF2": 447, "PBEsol": 441}, "range_per_cm": [466, 477], "harmonic_with_D_per_cm": 341, "normal_intensity_km_per_mol": {"r²SCAN+rVV10": 1.5, "rev-vdW-DF2": 1.6, "PBEsol": 1.5}, "in_plane_intensity_km_per_mol": {"PBEsol": 0.5}}], "agreement": "rev-vdW-DF2's wavenumbers lie a mean 3.8% below r²SCAN+rVV10's, and it agrees on the order of 13 of 13 pairs of bands 20 to 200 cm⁻¹ apart. PBEsol's wavenumbers lie a mean 4.2% below r²SCAN+rVV10's, and it agrees on the order of 13 of 13 pairs of bands 20 to 200 cm⁻¹ apart.", "positions_Å": "Ge2 3.82 1.34 13.64; Si4 1.89 2.73 13.63; Ge5 5.80 2.73 13.70; H75 1.90 3.60 14.84; H83 3.81 0.44 14.90; Ge84 5.80 3.72 15.92; H85 5.78 5.24 15.98; H86 4.57 3.18 16.66; H87 7.05 3.22 16.65"}, "after_the_step": {"moving_atoms": "Ge₃SiH₃", "modes_given": "8 of 21", "bands": [{"assignment": "Si–H stretch of SiH on Ge and two Si", "at": "Si4", "modes": 1, "harmonic_per_cm": {"r²SCAN+rVV10": 2171, "rev-vdW-DF2": 2095, "PBEsol": 2106}, "with_anharmonicity_per_cm": 2091, "harmonic_with_D_per_cm": 1561, "bond_Å": {"r²SCAN+rVV10": 1.49, "rev-vdW-DF2": 1.503, "PBEsol": 1.504}, "force_constant_eV_per_Å2": 16.2}, {"assignment": "Ge–H stretch of GeH on two Ge and two Si", "at": "Ge2", "modes": 1, "harmonic_per_cm": {"r²SCAN+rVV10": 2036, "rev-vdW-DF2": 1949, "PBEsol": 1980}, "with_anharmonicity_per_cm": 1955, "harmonic_with_D_per_cm": 1449, "normal_intensity_km_per_mol": {"r²SCAN+rVV10": 5.6, "rev-vdW-DF2": 4.9, "PBEsol": 3.7}, "in_plane_intensity_km_per_mol": {"PBEsol": 180}, "bond_Å": {"r²SCAN+rVV10": 1.546, "rev-vdW-DF2": 1.56, "PBEsol": 1.553}, "force_constant_eV_per_Å2": 14.4}, {"assignment": "Ge–H stretch of GeH on two Ge", "at": "Ge84", "modes": 1, "harmonic_per_cm": {"r²SCAN+rVV10": 1921, "rev-vdW-DF2": 1826, "PBEsol": 1839}, "with_anharmonicity_per_cm": 1845, "harmonic_with_D_per_cm": 1368, "normal_intensity_km_per_mol": {"r²SCAN+rVV10": 1.3, "rev-vdW-DF2": 1.5, "PBEsol": 5.6}, "in_plane_intensity_km_per_mol": {"PBEsol": 330}, "bond_Å": {"r²SCAN+rVV10": 1.584, "rev-vdW-DF2": 1.603, "PBEsol": 1.598}, "force_constant_eV_per_Å2": 13.1}, {"assignment": "bend of SiH on Ge and two Si", "at": "Si4", "modes": 2, "harmonic_per_cm": {"r²SCAN+rVV10": 635, "rev-vdW-DF2": 610, "PBEsol": 597}, "range_per_cm": [623, 643], "harmonic_with_D_per_cm": 475, "normal_intensity_km_per_mol": {"r²SCAN+rVV10": 0.9, "rev-vdW-DF2": 0.9, "PBEsol": 0.7}}, {"assignment": "bend of GeH on two Ge and two Si", "at": "Ge2", "modes": 2, "harmonic_per_cm": {"r²SCAN+rVV10": 572, "rev-vdW-DF2": 546, "PBEsol": 537}, "range_per_cm": [544, 578], "harmonic_with_D_per_cm": 411, "normal_intensity_km_per_mol": {"r²SCAN+rVV10": 0.2, "rev-vdW-DF2": 0.5, "PBEsol": 2.1}}, {"assignment": "bend of GeH on two Ge", "at": "Ge84", "modes": 1, "harmonic_per_cm": {"r²SCAN+rVV10": 558, "rev-vdW-DF2": 533, "PBEsol": 519}, "harmonic_with_D_per_cm": 402}], "agreement": "rev-vdW-DF2's wavenumbers lie a mean 4.3% below r²SCAN+rVV10's, and it agrees on the order of 4 of 4 pairs of bands 20 to 200 cm⁻¹ apart. PBEsol's wavenumbers lie a mean 4.9% below r²SCAN+rVV10's, and it agrees on the order of 4 of 4 pairs of bands 20 to 200 cm⁻¹ apart.", "positions_Å": "Ge2 3.80 1.36 13.70; Si4 1.86 2.73 13.63; Ge5 5.89 2.80 13.73; H75 1.78 3.61 14.83; H83 3.68 0.33 14.85; Ge84 5.07 2.85 15.99; H86 4.04 4.02 15.67"}, "difference_spectrum": {"about": "r²SCAN+rVV10's harmonic spectrum of the moving groups alone, after the step less before, for a field along the normal, with Gaussian lines 20 cm⁻¹ wide at half height. These are its largest peaks above 950 cm⁻¹ that come from the bands given, each as the km/mol of one line of the same height. A band that only shifts makes a loss beside a gain, though one of the two can be too low or too weak to be listed. Gases aren't included. Nor are any groups that were held, whose intensities can change by as much or more, as an adsorbate screens or turns them.", "peaks": [{"per_cm": 2173, "mostly": "Si–H stretch of SiH on Ge and two Si"}, {"per_cm": 2149, "mostly": "Si–H stretch of SiH on Ge and two Si"}, {"per_cm": 2114, "loss": 45, "mostly": "symmetric Ge–H stretch of GeH₃ on Ge"}, {"per_cm": 2059, "loss": 10, "mostly": "Ge–H stretch of GeH on Ge and two Si"}, {"per_cm": 2035, "gain": 5.3, "mostly": "Ge–H stretch of GeH on two Ge and two Si"}, {"per_cm": 1921, "gain": 1.3, "mostly": "Ge–H stretch of GeH on two Ge"}], "held_groups": "By PBEsol's forces in fields of ±0.1 V/Å, and with each bond as a local mode, the held bonds' stretches' summed normal intensity goes from 54 to 45 km/mol for 9 Si–H."}, "run_times": ["r²SCAN+rVV10 relaxation in VASP, after a rough warm-up in PBEsol, 2 runs (85 to 87 atoms): 796 to 927 s each on 32 vCPUs (AMD EPYC).", "r²SCAN+rVV10 force constants and dipole derivatives by finite differences in VASP, after a rough warm-up in PBEsol, 5 runs (85 to 87 atoms): 1,697 to 6,715 s each on 32 vCPUs (AMD EPYC, Intel Xeon).", "r²SCAN+rVV10 forces in two fields along the normal in VASP, after a rough warm-up in PBEsol, 2 runs (85 to 87 atoms): 568 to 715 s each on 32 vCPUs (AMD EPYC).", "rev-vdW-DF2 relaxation in VASP, after a rough warm-up in PBEsol, 2 runs (85 to 87 atoms): 768 to 906 s each on 16 vCPUs (AMD EPYC).", "rev-vdW-DF2 force constants and dipole derivatives by finite differences in VASP, after a rough warm-up in PBEsol, 3 runs (85 to 87 atoms): 4,758 to 13,751 s each on 16 vCPUs (AMD EPYC, Intel Xeon).", "rev-vdW-DF2 forces in two fields along the normal in VASP, after a rough warm-up in PBEsol, 2 runs (85 to 87 atoms): 666 to 841 s each on 16 vCPUs (AMD EPYC, Intel Xeon).", "PBEsol relaxation in VASP, after a rough warm-up in PBEsol, 2 runs (85 to 87 atoms): 327 to 701 s each on 16 vCPUs (Intel Xeon).", "PBEsol force constants and dipole derivatives by finite differences in VASP, after a rough warm-up in PBEsol, 3 runs (85 to 87 atoms): 2,406 to 4,623 s each on 16 vCPUs (AMD EPYC, Intel Xeon).", "PBEsol Born charges by perturbation theory in VASP, after a rough warm-up in PBEsol, 2 runs (85 to 87 atoms): 2,007 to 2,479 s each on 16 vCPUs (AMD EPYC).", "PBEsol forces in two fields along the normal in VASP, after a rough warm-up in PBEsol, 2 runs (85 to 87 atoms): 432 to 534 s each on 16 vCPUs (AMD EPYC)."]}